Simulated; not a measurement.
{"material": "P6₃/mmc Hf₂S(10-12) on I4/mmm Mn₂Au(103)", "family": "joints between two conductors", "design": {"substrate": "Mn2Au", "film": "Hf2S", "fit": 1}, "method": "One abrupt interface between two stoichiometric slabs in vacuum, at 0 K, with the film strained to the substrate. Indices are on the axes of each space group's standard setting. Each crystal was relaxed beforehand in r²SCAN+rVV10 in VASP. The learned potential PET-MAD ranked its faces and endings, and with D3 chose the arrangement, and but for magnetic metals and some other magnets set the film's thinning and inner displacements and each slab's far face, which DFT holds as they are. r²SCAN+rVV10 in our DFT code (PAW, 480 eV, dipole correction) relaxed up to 6 Å on each side of the interface, and the same atoms of each slab alone, for up to three pairs of endings. The values are those of the pair with the highest work of separation less the cost of its two cuts, which is the potential's less what the bare slabs gain in DFT.", "check_against_measurements": {"summary": "The works were compared with published values for 30 pairs. The 6 pairs of solid elements, whose values rest on estimated surface energies, were 0.27 J/m² off (root mean square), but the 24 of a metal on a carbide, nitride or boride, mostly measured as liquid drops and then raised by 28% (the median by which the solid metals' calculated surface energies exceed their liquids' measured surface tensions), were 1.3 J/m² too high on average, and their differences hardly beat predicting none (1.15 against 1.26 J/m²). The work functions of 41 faces, nearly all of elements, were 0.31 eV off, and 0.11 eV too low on average. Works between other compounds, and the distance, are unchecked. About a fifth of the library was added after this comparison: most of its magnets, ordered alloys and semimetals, every crystal of over 24 atoms, and those with Pr, Nd or a noble gas.", "properties": {"work of separation": {"bar": "missed, with an error in a change of 1.18 J/m², against a bar of 0.45 and 1.44 for predicting no change", "least_change_taken_as_resolved": "1.45 J/m²"}, "contact potential": {"bar": "missed, with an error in a change of 0.41 eV, against a bar of 0.30 and 0.82 for predicting no change", "least_change_taken_as_resolved": "0.45 eV"}}}, "warnings": ["r²SCAN often makes a magnetic metal's moments too large, as it may Mn₂Au's.", "Nothing tests how far the two crystals would react in time, or whether this interface could be grown. Other faces, endings or oxygen contents can give very different values."], "substrate": {"formula": "Mn2Au", "space_group": "I4/mmm", "lattice_lengths_A": [3.306, 3.306, 8.453], "face": "(103)", "cells_in_the_ending": 1, "outer_planes_before_relaxing": "Mn₂Au, Mn₂Au at 2.2 Å", "on_the_relaxed_bare_face": "each element's outermost atom lies at a depth of 0.0 Å for Mn and 0.1 Å for Au", "space_group_note": "The group is that without the spins. The cell was relaxed in a magnetic order of lower symmetry.", "bare_work_function_eV": 4.46}, "film": {"formula": "Hf2S", "space_group": "P6_3/mmc", "lattice_lengths_A": [3.366, 3.366, 11.71], "face": "(10-12)", "cells_in_the_ending": 1, "outer_planes_before_relaxing": "Hf, Hf at 0.7 Å, Hf₂S₂ at 1.7 Å, Hf at 2.6 Å", "on_the_relaxed_bare_face": "each element's outermost atom lies at a depth of 0.0 Å for Hf and 1.3 Å for S", "note": "The lattice lengths are the unstrained crystal's, and the bare levels the strained film's.", "bare_work_function_eV": 3.99}, "fit": "1 cell of Hf₂S(10-12) on 2 of Mn₂Au(103), with [1-210] along [010], in 43.1 Å² and 66 atoms; the film is strained by −0.4% and −1.8% in the plane and +0.7% along its normal", "values": {"work_of_separation_J_per_m2": 3.2, "shortest_distance_across_A": 2.75, "contact_potential_eV": -0.47}, "standard_errors": {"work_of_separation_J_per_m2": 0.34, "contact_potential_eV": 0.23, "shortest_distance_across_A": 0.15}, "definitions": {"work_of_separation_J_per_m2": "The energy to part the interface into two relaxed slabs, with the film still strained.", "shortest_distance_across_A": "The shortest distance between an atom of the substrate and one of the film.", "contact_potential_eV": "The film's work function less the substrate's, on the bare faces that join.", "standard_errors": "Rough allowances for tied endings, a field in a slab, charge in r²SCAN's bands or a semimetal's gap on the k-mesh. They aren't statistical, and leave out the method's own error."}, "search": ["the learned potential PET-MAD, with D3's dispersion, relaxed 48 placings of 3 pairs of endings, and has a work of separation of 3.65 J/m² for this one", "Mn₂Au ends, before relaxing and in one cell of its face, in Mn₂Au, Mn₂Au at 2.2 Å", "Hf₂S ends, before relaxing and in one cell of its face, in Hf, Hf at 0.7 Å, Hf₂S₂ at 1.7 Å, Hf at 2.6 Å", "the potential has no spin, and was given V in place of Mn", "in the search, magnetic Mn₂Au kept its bulk's structure throughout"], "other_endings": ["in the same DFT with Hf₂S ending in Hf₂S₂, Hf at 1.0 Å, Hf at 1.7 Å, Hf₂S₂ at 2.7 Å, which ranks 0.58 J/m² behind: contact potential −0.35 eV and work of separation 2.65 J/m², with a bare work function of 4.10 eV for Hf₂S and S–Mn nearest across (its joined cell's furthest atom, of Mn, moved 0.27 Å)", "in the same DFT with Hf₂S ending in Hf, Hf₂S₂ at 1.0 Å, Hf at 1.9 Å, Hf at 2.6 Å, which ranks 0.63 J/m² behind: contact potential −0.93 eV and work of separation 2.52 J/m², with a bare work function of 3.52 eV for Hf₂S and S–Mn nearest across (its joined cell's furthest atom, of Mn, moved 0.26 Å)", "another pair of endings ties with the first, in this ranking or in the potential's alone, so its values could have come first"], "bonding": "shortest distance across 2.75 Å (Hf–Mn, the film's atom first); contacts within 1.17 times their covalent radii and 0.7 Å of both atoms' shortest: Hf–Mn 20.9 per nm² at 2.75–3.43 Å, Hf–Au 9.3 per nm² at 2.92–2.97 Å", "magnetism": ["bulk Mn₂Au is antiferromagnetic, with 4.0 µB on Mn, which came lowest from 8 collinear starts in VASP's r²SCAN before it was relaxed, by 216 meV for each magnetic atom; longer and non-collinear orders weren't tried, and the real crystal's may differ", "in our DFT code's spheres, which differ from VASP's, its magnetic atoms nearest the interface have 3.5 to 4.2 µB on Mn, against 4.1 to 4.3 µB on Mn at the bare face; inside the slab they have 3.9 to 4.0 µB on Mn", "Mn₂Au's cells are counted as magnetic ones, and its slab's moments needn't cancel", "with spins started as in the bulk, the joined cell has 2.2 µB, and its parts −0.1"], "moments_of_the_structures_atoms_bohr_magnetons": [4.22, -0.01, -4.13, 3.99, -0.01, -3.96, 3.95, 0.0, -3.89, 3.87, -0.01, -3.96, 3.97, 0.01, -3.73, 3.48, 0.03, -3.69, 4.21, -0.01, -4.13, 3.99, -0.01, -3.96, 3.96, -0.0, -4.01, 3.98, 0.01, -3.95, 3.99, 0.02, -4.03, 4.2, 0.04, -4.06, -0.02, -0.0, 0.01, -0.09, 0.36, 0.13, -0.01, 0.01, 0.01, 0.02, 0.01, 0.0, 0.01, 0.0, 0.0, 0.01, 0.0, 0.0, 0.01, 0.0, -0.0, -0.0, 0.01, -0.0, 0.06, -0.0, 0.02, 0.05, 0.09, -0.05], "structure": {"cell_A": [[3.306, 0.0, 0.0], [0.0, 13.032, 0.0], [0.0, 0.0, 38.4]], "symbols": "Mn Au Mn Mn Au Mn Mn Au Mn Mn Au Mn Mn Au Mn Mn Au Mn Mn Au Mn Mn Au Mn Mn Au Mn Mn Au Mn Mn Au Mn Mn Au Mn Hf S S Hf Hf Hf Hf S S Hf Hf Hf Hf S S Hf Hf Hf Hf S S Hf Hf Hf Hf S S Hf Hf Hf", "substrate_atoms": 36, "positions_from_the_learned_potential_A": [[3.31, 3.88, 7.0], [1.65, 6.07, 7.02], [1.65, 1.73, 7.03], [3.31, 1.37, 9.15], [1.65, 3.55, 9.16], [0.0, 5.73, 9.17], [1.65, 5.37, 11.29], [1.65, 1.03, 11.31], [0.0, 3.22, 11.32], [1.65, 2.85, 13.44], [0.0, 5.03, 13.45], [0.0, 0.7, 13.46], [1.65, 0.33, 15.58], [0.0, 2.52, 15.59], [1.65, 4.7, 15.61], [3.31, 4.33, 17.73], [0.0, 0.0, 17.74], [1.65, 2.18, 17.75], [1.65, 10.4, 7.0], [-0.0, 12.58, 7.02], [0.0, 8.25, 7.03], [1.65, 7.88, 9.15], [-0.0, 10.07, 9.16], [1.65, 12.25, 9.17], [3.31, 11.88, 11.29], [-0.0, 7.55, 11.31], [1.65, 9.73, 11.32], [3.31, 9.37, 13.44], [1.65, 11.55, 13.45], [1.65, 7.22, 13.46], [3.31, 6.85, 15.58], [1.65, 9.03, 15.59], [0.0, 11.22, 15.61], [1.65, 10.85, 17.73], [1.65, 6.52, 17.74], [0.0, 8.7, 17.75], [3.3, 4.48, 31.28], [3.3, 12.97, 31.4], [1.65, 6.42, 31.38], [1.65, 1.93, 31.15], [1.64, 8.75, 30.26], [1.64, 11.81, 29.78], [1.64, 5.74, 28.78], [1.64, 1.17, 28.7], [3.29, 7.7, 28.64], [3.29, 3.19, 28.59], [3.29, 10.15, 27.78], [3.3, 0.05, 27.05], [3.29, 7.01, 26.14], [3.29, 2.47, 26.08], [1.64, 9.01, 26.05], [1.64, 4.48, 25.98], [1.64, 11.43, 25.09], [1.64, 1.34, 24.42], [1.64, 8.35, 23.41], [1.64, 3.84, 23.55], [3.3, 10.31, 23.34], [3.3, 5.84, 23.41], [3.29, 12.67, 22.44], [3.29, 2.65, 22.01], [3.3, 9.66, 20.54], [3.3, 5.29, 21.0], [1.65, 11.56, 20.62], [1.64, 7.16, 20.49], [1.62, 0.97, 20.09], [1.65, 3.87, 19.73]], "relaxed_positions_A": [[3.31, 3.88, 7.0], [1.65, 6.07, 7.02], [1.65, 1.73, 7.03], [3.31, 1.37, 9.15], [1.65, 3.55, 9.16], [0.0, 5.73, 9.17], [1.65, 5.37, 11.29], [1.65, 1.03, 11.31], [0.0, 3.22, 11.32], [1.65, 2.85, 13.33], [-0.0, 5.06, 13.38], [-0.0, 0.61, 13.41], [1.65, 0.24, 15.57], [0.0, 2.45, 15.37], [1.65, 4.68, 15.44], [3.3, 4.3, 17.32], [-0.0, 0.02, 17.78], [1.65, 2.23, 17.44], [1.65, 10.4, 7.0], [0.0, 12.58, 7.02], [0.0, 8.25, 7.03], [1.65, 7.88, 9.15], [0.0, 10.07, 9.16], [1.65, 12.25, 9.17], [3.31, 11.88, 11.29], [0.0, 7.55, 11.31], [1.65, 9.73, 11.32], [3.31, 9.32, 13.55], [1.65, 11.48, 13.49], [1.65, 7.23, 13.5], [3.31, 6.81, 15.61], [1.65, 8.95, 15.84], [-0.0, 11.13, 15.72], [1.65, 10.84, 18.03], [1.65, 6.41, 17.78], [-0.0, 8.55, 18.16], [3.3, 4.53, 31.38], [3.3, 13.01, 31.49], [1.65, 6.46, 31.48], [1.65, 1.98, 31.25], [1.64, 8.79, 30.36], [1.65, 11.86, 29.87], [1.64, 5.79, 28.88], [1.65, 1.22, 28.79], [3.3, 7.75, 28.74], [3.3, 3.24, 28.68], [3.3, 10.2, 27.88], [3.3, 0.1, 27.15], [3.3, 7.06, 26.24], [3.3, 2.52, 26.18], [1.65, 9.06, 26.14], [1.65, 4.53, 26.08], [1.64, 11.48, 25.19], [1.65, 1.39, 24.5], [1.65, 8.38, 23.52], [1.65, 3.85, 23.6], [3.3, 10.36, 23.46], [3.3, 5.88, 23.47], [3.3, 12.78, 22.56], [3.3, 2.72, 21.95], [3.3, 9.77, 20.84], [3.3, 5.25, 21.03], [1.65, 11.73, 20.87], [1.65, 7.23, 20.58], [1.65, 1.08, 19.96], [1.65, 4.02, 19.53]], "largest_force_eV_per_A": 0.071}, "run_times": ["structure search with the learned potential PET-MAD and D3 (66 atoms): 147 s on 16 vCPUs (AMD EPYC).", "r²SCAN+rVV10 relaxation of a slab in our DFT code, 7 runs (30 to 66 atoms): 64 to 3,917 s each on 16 vCPUs (AMD EPYC, Intel Xeon).", "r²SCAN+rVV10 single point of a slab in our DFT code, 3 runs (66 atoms): 455 to 932 s each on 60 vCPUs (Intel Xeon).", "r²SCAN+rVV10 single point of a slab in our DFT code, 4 runs (30 to 36 atoms): 53 to 126 s each on 16 vCPUs (AMD EPYC)."]}